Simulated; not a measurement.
{"property": "how strain changes a hop's barrier", "host": "zinc-blende AlAs", "formula": "AlAs", "defect": "an interstitial Sb", "symbol": "Sb_i", "method": "Plane-wave PAW DFT, in a supercell of 256 sites with one k-point away from Γ, Gaussian smearing of 0.01 eV and no symmetry, at 0 K and without vibrations, dispersion or spin–orbit coupling. The starts are the lowest form and the highest saddle of the lowest path for long-range travel that a search with elastic bands had found in r²SCAN, without strain and with an older build. r²SCAN relaxed the atoms to 0.005 eV/Å without strain, and to 0.01 at each strain of the series. The saddle, to twice those forces, came from a minimum-mode search that tested its curvature and order once but not its ends, and was mostly followed by relaxations across that mode and our own Newton steps along it. HSE06 and PBEsol each moved the atoms again, without strain. Each method has its own lattice and elastic constants, and its cutoff's middle is 450 eV in r²SCAN, 390 eV in HSE06 and 390 eV in PBEsol. Each relaxed cell was searched for lower electronic states. A strained one starts from the unstrained structure and magnetic order, so another form may come lower under strain. Dipoles come from the stress less the perfect supercell's, averaged over the defect's own symmetry. Charged formation energies have Kumagai and Oba's correction, with r²SCAN's static permittivity and its slope in the strain. Their dipoles take the band edge's own slope, in place of the program's estimated offset. A barrier is a plain difference of energies.", "known_error": "This kind missed its check against measurements. The main methods missed five measured migration volumes, all small, by 93% of their mean size on average. Only one was in a host with a gap, germanium, where r²SCAN has the right sign but over twice the size. No saddle's anisotropy was checked. A migration volume can depend on the supercell's size, mostly in oxides and Ge. In r²SCAN a larger supercell changed 13 of 77 migration volumes by over 10% and 0.5 Å³, with a median of 19% among those. Ten of them were among the 32 in oxides, and two among the five in Ge.", "definitions": "Strain and stress are positive in tension. The conventional cell's a lies along x and its b in the plane of x and y, and tensors are listed as xx, yy, zz, yz, xz and xy. The elastic dipole is minus the formation energy's slope in the strain, with the atoms' chemical potentials fixed. The relaxation volume is that energy's slope in the pressure, where 1 Å³ is 6.24 meV/GPa. It's the crystal's change of volume at a fixed number of sites. An atom's listed neighbours are only its nearest, and may leave out bonds that are over about a tenth longer. A charged defect's values depend on where its electrons go, and have the Fermi level tied to the valence band's top unless they name the conduction band. Where a strain splits either edge, dipoles and slopes take its mean. The barrier is the saddle's energy over the lowest form's, which needn't lie beside it, and leaves out the defect's formation. The migration dipole is the saddle's less the mean over the lowest form's orientations, and a positive migration volume means that pressure raises the barrier. Under biaxial strain the crystal is a film on the named plane with a free face, and under uniaxial stress a bar along the named direction with free sides, both by linear elasticity. Planes or directions that are alike in r²SCAN are listed apart where another method tells them apart. They may be alike only by chance. Otherwise that method's state has less symmetry, or a slight distortion was averaged away in r²SCAN, and then which of them is singled out is arbitrary. Slopes are for the printed orientation under each equivalent plane or direction. The series takes at each sign the one that lowers the energy most, as if the defect could turn, and does so for the form and the saddle separately, so it gives the easiest copy of this hop, which needn't be enough for long-range travel. The barrier's slopes hold only while a strain splits the lowest form's orientations by less than kT.", "notes": ["In its lowest form the added Sb has taken a site of As, and the lattice nearby has made room for the As that it ousted.", "Another path's top lay within 0.15 eV of this saddle, and could come lower under strain.", "This charge needn't be the stable one at a given Fermi level."], "host_crystal": {"space_group": "F-43m", "a_b_c_Å": {"r²SCAN": [5.679, 5.679, 5.679], "HSE06": [5.683, 5.683, 5.683], "PBEsol": [5.674, 5.674, 5.674]}, "volume_per_atom_Å3": {"r²SCAN": 22.89, "HSE06": 22.94, "PBEsol": 22.84}, "bulk_modulus_GPa": {"r²SCAN": 76, "HSE06": 76, "PBEsol": 72}, "elastic_constants_in_r²SCAN_GPa": {"C11": 116, "C12": 55, "C44": 58}, "band_gap_eV": {"r²SCAN": 1.81, "HSE06": 2.09, "PBEsol": 1.34}, "gap_under_pressure_meV_per_GPa": {"r²SCAN": -19.6, "HSE06": -21.4, "PBEsol": -23.3}}, "lowest_form": {"charge": 1, "net_spin_μB": 0, "structure_in_r²SCAN": {"point_group_within_0.04_Å": "1", "in_words": "One Sb has 3 Al at 2.62 to 2.69 Å, 1 As at 2.66 Å and 1 Al at 3.06 Å, and lies on a site of As, which in the perfect crystal has 4 neighbours at a mean 2.46 Å. One Al has 3 As at 2.31 to 2.39 Å, and lies 0.93 Å from a site of Al, which in the perfect crystal has 4 neighbours at a mean 2.46 Å. One As lies between the sites, with 1 Al at 2.31 Å, 1 As at 2.39 Å and 1 Sb at 2.66 Å. The host's other largest moves are As by 0.59 Å, As by 0.51 Å and Al by 0.32 Å.", "nearest_atoms_Å": ["Sb 1.27 0.74 -0.95", "Al -0.11 -0.49 1.49", "As -1.17 -0.25 -0.55", "As 1.35 -2.20 2.21", "As -1.87 -2.42 -1.26", "As -1.72 1.01 2.43", "Al 2.77 -0.85 -2.40", "Al -0.31 2.27 -2.42", "Al 2.68 2.23 0.79", "Al -0.16 2.34 3.68"]}, "Bader_charges_and_volumes_in_r²SCAN": "Sb -1.29 e and 39.9 Å³; Al +1.99 e and 8.9 Å³; As -0.83 e and 26.4 Å³; the perfect host's Al +2.11 e and 7.2 Å³; the perfect host's As -2.11 e and 38.6 Å³", "elastic_dipole_eV": {"r²SCAN": [13.4, 14.2, 22.1, 4.8, 3.8, -1.4], "HSE06": [12.9, 13.4, 21.9, 4.5, 3.4, -1.4], "PBEsol": [11.9, 12.5, 19.3, 4.4, 3.9, -1.3]}, "relaxation_volume_Å3": {"r²SCAN": 35.1, "HSE06": 34.1, "PBEsol": 32.4}, "relaxation_volume_with_the_Fermi_level_at_the_conduction_band_Å3": {"r²SCAN": 31.9, "HSE06": 30.7, "PBEsol": 28.7}}, "saddle": {"charge": 1, "net_spin_μB": 0, "structure_in_r²SCAN": {"point_group_within_0.04_Å": "m", "in_words": "One Sb has 3 Al at 2.65 to 2.67 Å, 1 As at 2.67 Å and 1 Al at 2.94 Å, and lies 0.27 Å from a site of As, which in the perfect crystal has 4 neighbours at a mean 2.46 Å. One As has 3 Al at 2.40 to 2.54 Å and 1 As at 2.44 Å, and lies 0.72 Å from a site of As, which in the perfect crystal has 4 neighbours at a mean 2.46 Å. One As lies between the sites, with 1 Al at 2.43 Å, 1 As at 2.44 Å, 1 Sb at 2.67 Å and 2 Al at 2.71 Å. The host's other largest moves are Al by 0.43 Å, Al by 0.36 Å and Al by 0.36 Å.", "nearest_atoms_Å": ["Sb 1.79 -1.79 -0.18", "As -1.74 1.74 -0.18", "As -0.06 0.06 0.36", "Al -2.87 2.87 -1.97", "Al 0.18 -0.18 -2.04", "Al 0.22 2.63 1.18", "Al -2.63 -0.22 1.18", "Al 3.19 -3.19 -1.95", "Al 0.06 -3.14 1.33", "Al 3.14 -0.06 1.33"]}, "Bader_charges_and_volumes_in_r²SCAN": "Sb -1.22 e and 38.8 Å³; As -1.27 e and 31.6 Å³; As -1.13 e and 27.4 Å³", "elastic_dipole_eV": {"r²SCAN": [12.2, 12.2, 20.4, -1.4, 1.4, 0.0], "HSE06": [11.6, 11.6, 19.5, -1.0, 1.0, 0.2], "PBEsol": [10.3, 10.3, 17.2, -0.7, 0.7, 0.3]}, "relaxation_volume_Å3": {"r²SCAN": 31.7, "HSE06": 30.2, "PBEsol": 28.1}, "relaxation_volume_with_the_Fermi_level_at_the_conduction_band_Å3": {"r²SCAN": 28.5, "HSE06": 26.8, "PBEsol": 24.3}}, "hop": {"largest_moves_between_its_ends": "As by (1.5, 1.0, 1.1) Å", "barrier_eV": {"r²SCAN": 0.94, "HSE06": 0.99, "PBEsol": 0.73}, "migration_dipole_eV": {"r²SCAN": [-4.3, -4.3, 3.8, -1.4, 1.4, 0.0], "HSE06": [-4.4, -4.4, 3.4, -1.0, 1.0, 0.2], "PBEsol": [-4.2, -4.2, 2.6, -0.7, 0.7, 0.3]}, "migration_volume_Å3": {"r²SCAN": -3.4, "HSE06": -3.9, "PBEsol": -4.3}, "slopes_of_the_barrier": {"meV_per_%_of_biaxial_strain": {"(0 0 1)": {"r²SCAN": 123, "HSE06": 121, "PBEsol": 111}, "(0 1 0), (1 0 0)": {"r²SCAN": -36, "HSE06": -32, "PBEsol": -26}}, "meV_per_%_of_strain_under_uniaxial_stress": {"[1 1 0]": {"r²SCAN": 60, "HSE06": 57, "PBEsol": 51}, "[1 -1 0]": {"r²SCAN": 61, "HSE06": 62, "PBEsol": 57}, "[1 0 -1], [0 1 1]": {"r²SCAN": -3, "HSE06": -6, "PBEsol": -5}, "[0 1 -1], [1 0 1]": {"r²SCAN": -32, "HSE06": -26, "PBEsol": -20}}}, "classical_rates_with_an_assumed_prefactor_of_1e13_per_s": {"at_400_°C": {"log10_of_hops_per_s": {"r²SCAN": 6.0, "HSE06": 5.6, "PBEsol": 7.5}, "factor_at_1_GPa_of_pressure": {"r²SCAN": 1.4, "HSE06": 1.5, "PBEsol": 1.6}, "range_of_the_methods_in_decades": 2.0}}}, "agreement_of_the_methods": "Each of the defect's volumes and slopes has 3 methods. Of the 10 that aren't close to zero, they agree on every sign, and their range is a median 13% of the largest size.", "series_in_r²SCAN": {"hydrostatic_pressure": {"volume_change_%": [-1.5, 0.0, 1.5], "pressure_GPa": [1.17, 0.0, -1.1], "lowest_form": {"mean_distance_from_Sb_to_its_3_nearest_Al_Å": [2.64, 2.651, 2.661]}, "saddle": {"mean_distance_from_Sb_to_its_4_nearest_Al_Å": [2.724, 2.733, 2.744]}, "barrier_eV": [0.911, 0.935, 0.959]}, "biaxial_strain_on_(0 0 1)_unless_another_is_named": {"strain_%": [-2.0, -1.0, 0.0, 1.0, 2.0], "stress_GPa": [-2.55, -1.23, 0.0, 1.15, 2.24], "volume_change_per_unit_strain": 1.05, "lowest_form": {"plane": ["(0 0 1)", "(0 0 1)", null, "(1 0 0)", "(1 0 0)"], "mean_distance_from_Sb_to_its_3_nearest_Al_Å": [2.628, 2.639, 2.651, 2.656, 2.661]}, "saddle": {"plane": ["(0 0 1)", "(0 0 1)", null, "(0 1 0)", "(0 1 0)"], "mean_distance_from_Sb_to_its_4_nearest_Al_Å": [2.736, 2.734, 2.733, 2.744, 2.758]}, "barrier_eV": [0.888, 0.918, 0.935, 0.955, 0.961]}, "uniaxial_stress_along_[1 1 0]_unless_another_is_named": {"strain_%": [-1.0, 0.0, 1.0], "stress_GPa": [-1.2, 0.0, 1.15], "volume_change_per_unit_strain": 0.52, "lowest_form": {"direction": ["[1 1 0]", null, "[0 1 1]"], "mean_distance_from_Sb_to_its_3_nearest_Al_Å": [2.646, 2.651, 2.659]}, "saddle": {"direction": ["[1 -1 0]", null, "[0 1 -1]"], "mean_distance_from_Sb_to_its_4_nearest_Al_Å": [2.736, 2.733, 2.741]}, "barrier_eV": [0.939, 0.935, 0.978]}}, "run_times": ["r²SCAN relaxation and search for lower states of the perfect supercell, in the DFT code (256 atoms): 180 s on 32 vCPUs (AMD EPYC).", "r²SCAN relaxation and search for lower states, in the DFT code (257 atoms): 316 s on 32 vCPUs (Intel Xeon 6975P-C).", "r²SCAN relaxations and searches for lower states under strain of the perfect supercell, in the DFT code, 8 runs (256 atoms): 453 to 1,077 s each on 32 vCPUs (AMD EPYC, AMD EPYC 9755, Intel Xeon).", "r²SCAN relaxations and searches for lower states under strain, in the DFT code (257 atoms): 2,727 s on 32 vCPUs (AMD EPYC 9755).", "r²SCAN saddle search and search for lower states, in the DFT code (257 atoms): 2,011 s on 32 vCPUs (Intel Xeon 6975P-C).", "r²SCAN saddle searches and searches for lower states under strain, in the DFT code (257 atoms): 4,790 s on 32 vCPUs (AMD EPYC 9755).", "HSE06 relaxation and search for lower states of the perfect supercell, in the DFT code (256 atoms): 62 s on one H200.", "HSE06 relaxation and search for lower states, in the DFT code (257 atoms): 67 s on one H100.", "HSE06 saddle search and search for lower states, in the DFT code (257 atoms): 80 s on one H100.", "PBEsol relaxation and search for lower states of the perfect supercell, in the DFT code (256 atoms): 256 s on 16 vCPUs (AMD EPYC).", "PBEsol relaxation and search for lower states, in the DFT code (257 atoms): 896 s on 16 vCPUs (Intel Xeon Platinum 8259CL).", "PBEsol saddle search and search for lower states, in the DFT code (257 atoms): 460 s on 16 vCPUs (Intel Xeon 6975P-C)."]}